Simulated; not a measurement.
{"fragment": "H2O", "formula": "H2O", "face": "CoSi(100)", "about": "Part of a network of reactions for the thermal atomic layer deposition of CoSi on itself. The slab was cut from the crystal at rev-vdW-DF2's lattice (a = 4.419 Å), and is 7.5 Å thick, with its lowest 50% of atoms held and Co and Si outermost. In rev-vdW-DF2 it had the lowest surface energy, by only 1 to 3%, of 29 endings of 6 low-index faces that aren't polar, each in its smallest cell, at chemical potentials midway between those of the film's equilibria with its two neighbouring solids. In rev-vdW-DF2's tests of this slab with Cl, CO and an adatom, a finer k-mesh than the energies' moved an energy of adsorption by up to 0.008 eV (0.5%), a wider cell (where the site was the same) by 0.005 eV (0.3%), and more held layers by 0.01 eV (0.7%), where the percentages are of those energies' mean size. The clean slab has no moment in rev-vdW-DF2, but r²SCAN+rVV10 has a magnetic state that is 20 meV an atom lower, which isn't used.", "method": "Plane-wave PAW DFT. rev-vdW-DF2 made the structures and vibrations, from starts that learned potentials proposed, and r²SCAN+rVV10, optB88-vdW and RPBE are single points on those structures. optB88-vdW is close kin to rev-vdW-DF2, so their agreement shows little, and RPBE has no dispersion, so it binds large fragments too weakly. A star marks what is adsorbed. Each fragment is alone in its cell on a clean face, where a film that grows is crowded and rough. Energies are electronic, with no zero-point energy unless they say so. The slab is Co48Si48, with its lowest 48 atoms held, in a cell of 1.17 nm² by 22.5 Å, with a dipole correction. Its k-mesh is 2×2 shifted for structures and 3×3 for energies, which are extrapolated from a Gaussian smearing of 0.2 eV. Each energy had a search for lower electronic states. rev-vdW-DF2's also tested for a magnet, and the other methods have spin only where it found one. Free molecules and solids were relaxed in rev-vdW-DF2 too, in cells and meshes of their own, and each method has one cutoff for them and the slab. Atoms count as bonded within 1.22 times the sum of their covalent radii plus 0.1 Å, and hollows of different stacking aren't told apart. Wavenumbers are with the slab held still, so by the reduced mass the stretch of a bond to one of its atoms is too low, by up to about half where that atom is much the lighter.", "search": "The learned potential PET-MAD relaxed 32 starts, which were made by docking it at random sites. It then tried 16 changes to the lowest. Another learned potential relaxed 96 more starts. DFT relaxed 2 of the proposed structures.", "known_errors": ["Against 9 binding energies of H, O and small molecules on Ru, Rh and Ir, derived from measurements, the mean absolute error was 0.33 eV (29% of the mean size) in rev-vdW-DF2, 0.49 (43%) in r²SCAN+rVV10, 0.33 (29%) in optB88-vdW and 0.29 (25%) in RPBE. In rev-vdW-DF2, all of them were too strong. RPBE's error is mostly that of NH₃ and two alkanes, which it binds too weakly or not at all. In rev-vdW-DF2, 7 differences between them of over 0.2 eV (0.61 on average) were 25% off, and 100% had the right sign. So rev-vdW-DF2 missed our pass mark (0.2 eV and 25%, with differences under 50% off and 85% right in sign). Trends between faces are barely tested. No measured case had a halogen, a precursor or a large ligand, or was on Mo or a compound.", "A random 75 early fragments were searched again, about three times as hard and from another seed. In rev-vdW-DF2 that found a state over 0.1 eV lower (3% of a mean formation energy) in 6 of them, by at most 0.8 eV. The larger ones among them had had about 50 to 65 starts on PET-MAD, where later ones have 112."], "adsorption_energy_eV": {"reaction": "H2O(g) → H2O*", "rev-vdW-DF2": -0.68, "r²SCAN+rVV10": -0.85, "optB88-vdW": -0.68, "RPBE": -0.3, "range": "0.55 eV, 88% of their mean size (0.17 eV without RPBE)", "signs": "agree"}, "desorption": {"about": "Whole, by detailed balance with an ideal gas, assuming that every collision sticks with no barrier, on 15 sites a nm². It may react sooner. The adsorbate's atoms vibrate harmonically on a rigid slab, with imaginary modes and those under 50 cm⁻¹ raised to that, which understates the entropy of what is loosely bound.", "°C": [200, 300, 400], "rev-vdW-DF2_zero_point_change_on_adsorbing_eV": 0.09, "free_energy_of_adsorption_at_10_Pa_eV": {"rev-vdW-DF2": [0.45, 0.66, 0.88], "r²SCAN+rVV10": [0.27, 0.49, 0.71], "optB88-vdW": [0.45, 0.67, 0.88], "RPBE": [0.82, 1.04, 1.25]}, "log10_rate_constant_per_s": {"rev-vdW-DF2": [9.0, 10.1, 10.8], "r²SCAN+rVV10": [7.2, 8.6, 9.5], "optB88-vdW": [9.1, 10.1, 10.8], "RPBE": [13.0, 13.4, 13.6], "range": [5.8, 4.8, 4.1], "range_without_RPBE": [1.9, 1.5, 1.3]}}, "in_rev-vdW-DF2": {"bonded": "O to 1 Co", "bonds_to_the_slab_Å": {"O1–Co(s)": [2.1]}, "own_bonds_Å": {"O1–H2": 0.98, "O1–H3": 0.98}, "bader_charge_e": 0.05, "bader_charges_e": {"O1": -1.1, "H2": 0.57, "H3": 0.57}, "work_function_eV": {"clean": 4.79, "with_it": 4.41}, "d_band_centre_of_the_bonded_atoms_when_clean_eV": -1.05, "largest_move_of_a_slab_atom_Å": 0.1, "wavenumbers_cm-1": "98 105 191 265 526 581 1567 3572 3663", "poses_and_their_eV_above_it_on_the_structures_mesh": [["O to 1 Co", 0.0], ["O to 1 Co", 0.06]], "structure_Å": "O1 0.00 0.00 2.07; H2 0.96 -0.11 2.21; H3 -0.17 0.96 2.18; Co(s) -0.33 -0.39 0.03"}, "run_times": ["a search for a fragment's poses with the learned potential PET-MAD (99 atoms): 187 s on 16 vCPUs (AMD EPYC).", "relaxations with a learned potential, and not DFT (99 atoms): 13 s on one shared H100.", "rev-vdW-DF2 relaxation of a slab, 3 runs (96 to 99 atoms): 26 to 101 s each on 16 vCPUs (AMD EPYC).", "rev-vdW-DF2 single point on a slab, with a search for lower electronic states, 3 runs (96 to 99 atoms): 20 to 587 s each on 16 vCPUs (AMD EPYC).", "r²SCAN+rVV10 single point on a slab, with a search for lower electronic states, 2 runs (96 to 99 atoms): 140 to 194 s each on 16 vCPUs (AMD EPYC).", "optB88-vdW single point on a slab, with a search for lower electronic states, 2 runs (96 to 99 atoms): 38 to 68 s each on 16 vCPUs (AMD EPYC).", "RPBE single point on a slab, with a search for lower electronic states, 2 runs (96 to 99 atoms): 33 to 65 s each on 16 vCPUs (AMD EPYC).", "rev-vdW-DF2 force constants of an adsorbate by finite differences in the DFT code (99 atoms): 397 s on 16 vCPUs (AMD EPYC)."]}